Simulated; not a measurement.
{"material": "P6₄22 TaSi₂(10-10) on P-3m1 Sc₂C(01-11)", "family": "joints between two conductors", "design": {"substrate": "Sc2C", "film": "TaSi2", "fit": 1}, "method": "One abrupt interface between two stoichiometric slabs in vacuum, at 0 K, with the film strained to the substrate. Indices are on the axes of each space group's standard setting. Each crystal was relaxed beforehand in r²SCAN+rVV10 in VASP. The learned potential PET-MAD ranked its faces and endings, and with D3 chose the arrangement, and but for magnetic metals and some other magnets set the film's thinning and inner displacements and each slab's far face, which DFT holds as they are. r²SCAN+rVV10 in our DFT code (PAW, 480 eV, dipole correction) relaxed up to 6 Å on each side of the interface, and the same atoms of each slab alone, for up to three pairs of endings. The values are those of the pair with the highest work of separation less the cost of its two cuts, which is the potential's less what the bare slabs gain in DFT.", "check_against_measurements": {"summary": "The works were compared with published values for 30 pairs. The 6 pairs of solid elements, whose values rest on estimated surface energies, were 0.27 J/m² off (root mean square), but the 24 of a metal on a carbide, nitride or boride, mostly measured as liquid drops and then raised by 28% (the median by which the solid metals' calculated surface energies exceed their liquids' measured surface tensions), were 1.3 J/m² too high on average, and their differences hardly beat predicting none (1.15 against 1.26 J/m²). The work functions of 41 faces, nearly all of elements, were 0.31 eV off, and 0.11 eV too low on average. Works between other compounds, and the distance, are unchecked. About a fifth of the library was added after this comparison: most of its magnets, ordered alloys and semimetals, every crystal of over 24 atoms, and those with Pr, Nd or a noble gas.", "properties": {"work of separation": {"bar": "missed, with an error in a change of 1.18 J/m², against a bar of 0.45 and 1.44 for predicting no change", "least_change_taken_as_resolved": "1.45 J/m²"}, "contact potential": {"bar": "missed, with an error in a change of 0.41 eV, against a bar of 0.30 and 0.82 for predicting no change", "least_change_taken_as_resolved": "0.45 eV"}}}, "warnings": ["Nothing tests how far the two crystals would react in time, or whether this interface could be grown. Other faces, endings or oxygen contents can give very different values."], "substrate": {"formula": "Sc2C", "space_group": "P-3m1", "lattice_lengths_A": [3.322, 3.322, 5.645], "face": "(01-11)", "cells_in_the_ending": 1, "outer_planes_before_relaxing": "ScC, Sc at 0.6 Å, ScC at 2.7 Å", "on_the_relaxed_bare_face": "each element's outermost atom lies at a depth of 0.0 Å for Sc and 0.3 Å for C", "bare_work_function_eV": 3.14}, "film": {"formula": "TaSi2", "space_group": "P6_422", "lattice_lengths_A": [4.767, 4.767, 6.553], "face": "(10-10)", "cells_in_the_ending": 1, "outer_planes_before_relaxing": "Si₂, Si at 0.7 Å, Ta₂ at 1.4 Å, Si at 2.2 Å", "on_the_relaxed_bare_face": "each element's outermost atom lies at a depth of 0.0 Å for Si and 1.2 Å for Ta", "note": "The lattice lengths are the unstrained crystal's, and the bare levels the strained film's.", "bare_work_function_eV": 4.54}, "fit": "2 cells of TaSi₂(10-10) on 3 of Sc₂C(01-11), with [1-213] along [10-1-1], in 63.1 Å² and 99 atoms; the film is strained by +4.5% and −3.3% in the plane and +0.4% along its normal", "values": {"work_of_separation_J_per_m2": 3.24, "shortest_distance_across_A": 1.83, "contact_potential_eV": 1.39}, "standard_errors": {"work_of_separation_J_per_m2": 0.09, "contact_potential_eV": 0.31, "shortest_distance_across_A": 0.1}, "definitions": {"work_of_separation_J_per_m2": "The energy to part the interface into two relaxed slabs, with the film still strained.", "shortest_distance_across_A": "The shortest distance between an atom of the substrate and one of the film.", "contact_potential_eV": "The film's work function less the substrate's, on the bare faces that join.", "standard_errors": "Rough allowances for tied endings, a field in a slab, charge in r²SCAN's bands or a semimetal's gap on the k-mesh. They aren't statistical, and leave out the method's own error."}, "search": ["the learned potential PET-MAD, with D3's dispersion, relaxed 32 placings of 2 pairs of endings, and has a work of separation of 3.29 J/m² for this one", "Sc₂C ends, before relaxing and in one cell of its face, in ScC, Sc at 0.6 Å, ScC at 2.7 Å", "TaSi₂ ends, before relaxing and in one cell of its face, in Si₂, Si at 0.7 Å, Ta₂ at 1.4 Å, Si at 2.2 Å", "TaSi₂ is chiral, and the search may have laid it in either hand"], "other_endings": ["in the same DFT with TaSi₂ ending in Ta, Si₂ at 0.7 Å, Si at 1.3 Å, Ta₂ at 2.1 Å, which ranks 0.20 J/m² behind: contact potential +0.78 eV and work of separation 3.06 J/m², with a bare work function of 3.92 eV for TaSi₂ and Ta–C nearest across (its joined cell's furthest atom, of Si, moved 1.18 Å)", "another pair of endings ties with the first, in this ranking or in the potential's alone, so its values could have come first"], "bonding": "shortest distance across 1.83 Å (Si–C, the film's atom first); contacts within 1.17 times their covalent radii and 0.7 Å of both atoms' shortest: Si–C 3.2 per nm² at 1.83–1.86 Å, Si–Sc 15.8 per nm² at 2.58–3.15 Å, Ta–C 1.6 per nm² at 2.78 Å, Ta–Sc 3.2 per nm² at 3.41–3.42 Å", "structure": {"cell_A": [[4.983, 6.336, 0.0], [-4.983, 6.336, 0.0], [0.0, 0.0, 38.4]], "symbols": "Sc C Sc Sc C Sc Sc C Sc Sc C Sc Sc C Sc Sc C Sc Sc C Sc Sc C Sc Sc C Sc Sc C Sc Sc C Sc Sc C Sc Sc C Sc Sc C Sc Sc C Sc Ta Si Si Si Ta Ta Si Si Si Ta Si Si Si Ta Ta Si Si Si Ta Si Si Si Ta Ta Si Si Si Ta Si Si Si Ta Ta Si Si Si Ta Si Si Si Ta Ta Si Si Si Ta Si Si Si Ta Ta Si Si Si", "substrate_atoms": 45, "positions_from_the_learned_potential_A": [[1.66, 6.83, 7.51], [-3.33, 5.44, 7.78], [-0.0, 10.22, 7.97], [-3.32, 5.52, 10.01], [-0.0, 10.29, 10.21], [1.66, 8.76, 10.47], [0.0, 10.48, 12.46], [1.66, 8.95, 12.75], [-0.0, 7.41, 13.05], [1.66, 9.16, 15.01], [-0.04, 7.64, 15.29], [0.05, 12.43, 15.53], [-0.11, 7.85, 17.6], [-1.66, 6.24, 17.92], [-3.23, 4.67, 17.98], [-1.66, 6.83, 7.51], [3.32, 5.44, 7.78], [1.66, 3.89, 7.97], [3.32, 5.52, 10.01], [1.66, 3.96, 10.21], [-1.66, 8.76, 10.47], [1.66, 4.15, 12.46], [-1.66, 8.95, 12.75], [-3.32, 7.41, 13.05], [-1.66, 9.17, 15.0], [-3.3, 7.65, 15.3], [1.61, 6.09, 15.55], [-3.24, 7.84, 17.62], [-4.88, 6.26, 17.71], [3.36, 4.93, 18.18], [-0.0, 0.49, 7.51], [-0.01, 5.44, 7.78], [-1.66, 3.89, 7.97], [0.0, 5.52, 10.01], [-1.66, 3.96, 10.21], [-0.0, 2.43, 10.47], [-1.66, 4.15, 12.46], [0.0, 2.61, 12.75], [3.32, 7.41, 13.05], [0.0, 2.83, 15.01], [3.33, 7.61, 15.27], [-1.64, 6.09, 15.65], [3.35, 7.79, 17.49], [1.58, 6.3, 17.69], [-0.14, 4.7, 18.43], [-3.02, 4.6, 30.89], [0.8, 6.8, 30.62], [-1.86, 2.41, 30.62], [-0.53, 10.94, 30.04], [3.18, 6.67, 29.16], [0.75, 8.87, 29.15], [-3.02, 4.6, 28.31], [-1.8, 2.49, 27.79], [0.74, 6.71, 27.79], [-0.53, 4.6, 27.06], [3.14, 6.72, 26.44], [0.8, 8.82, 26.44], [-3.02, 4.6, 25.78], [0.72, 6.7, 25.03], [-1.77, 2.5, 25.04], [-0.53, 4.61, 24.28], [0.63, 8.82, 23.6], [3.28, 6.7, 23.67], [-3.03, 4.61, 23.05], [0.66, 6.69, 22.3], [-1.67, 2.53, 22.4], [-0.56, 10.9, 21.72], [3.28, 6.75, 21.05], [0.67, 8.79, 20.9], [-3.18, 4.64, 20.55], [-1.76, 2.77, 19.76], [1.32, 6.71, 19.46], [1.96, 4.6, 30.89], [-4.18, 6.8, 30.62], [-1.86, 8.74, 30.62], [-0.53, 4.6, 30.04], [-1.8, 6.67, 29.16], [0.75, 2.53, 29.15], [1.97, 4.6, 28.31], [-1.8, 8.83, 27.79], [-4.24, 6.71, 27.79], [-0.53, 10.93, 27.06], [-1.85, 6.72, 26.44], [0.8, 2.48, 26.44], [1.96, 4.6, 25.78], [-4.26, 6.7, 25.03], [-1.77, 8.84, 25.04], [-0.53, 10.93, 24.3], [0.66, 2.5, 23.63], [-1.71, 6.7, 23.63], [1.97, 4.59, 23.03], [-4.36, 6.7, 22.36], [-1.74, 8.76, 22.27], [-0.55, 4.64, 21.52], [-1.77, 6.72, 20.59], [0.69, 2.44, 20.91], [1.95, 4.6, 20.45], [-1.67, 9.06, 19.59], [-4.63, 6.53, 19.54]], "relaxed_positions_A": [[1.66, 6.83, 7.51], [-3.33, 5.44, 7.78], [-0.0, 10.22, 7.97], [-3.32, 5.52, 10.01], [-0.0, 10.29, 10.21], [1.66, 8.76, 10.47], [0.0, 10.48, 12.46], [1.66, 8.95, 12.75], [0.0, 7.41, 13.05], [1.66, 9.15, 15.01], [-0.03, 7.65, 15.29], [0.05, 12.43, 15.55], [-0.11, 7.87, 17.62], [-1.67, 6.26, 17.95], [-3.23, 4.67, 18.01], [-1.66, 6.83, 7.51], [3.32, 5.44, 7.78], [1.66, 3.89, 7.97], [3.32, 5.52, 10.01], [1.66, 3.96, 10.21], [-1.66, 8.76, 10.47], [1.66, 4.15, 12.46], [-1.66, 8.95, 12.75], [-3.32, 7.41, 13.05], [-1.66, 9.17, 15.01], [-3.29, 7.65, 15.3], [1.62, 6.11, 15.56], [-3.26, 7.84, 17.64], [-4.87, 6.22, 17.74], [3.33, 4.9, 18.16], [-0.0, 0.49, 7.51], [-0.01, 5.44, 7.78], [-1.66, 3.89, 7.97], [0.0, 5.52, 10.01], [-1.66, 3.96, 10.21], [-0.0, 2.43, 10.47], [-1.66, 4.15, 12.46], [0.0, 2.61, 12.75], [3.32, 7.41, 13.05], [0.01, 2.83, 15.02], [3.34, 7.62, 15.28], [-1.64, 6.11, 15.65], [3.39, 7.81, 17.53], [1.58, 6.32, 17.69], [-0.17, 4.7, 18.48], [-3.04, 4.61, 30.96], [0.79, 6.81, 30.69], [-1.88, 2.42, 30.69], [-0.54, 10.95, 30.11], [3.16, 6.68, 29.22], [0.73, 8.88, 29.22], [-3.03, 4.62, 28.37], [-1.82, 2.51, 27.85], [0.73, 6.72, 27.85], [-0.55, 4.61, 27.12], [3.12, 6.73, 26.51], [0.78, 8.83, 26.51], [-3.04, 4.62, 25.84], [0.7, 6.72, 25.1], [-1.79, 2.52, 25.1], [-0.54, 4.62, 24.33], [0.61, 8.83, 23.64], [3.26, 6.72, 23.71], [-3.03, 4.62, 23.12], [0.61, 6.7, 22.35], [-1.67, 2.54, 22.43], [-0.56, 10.91, 21.77], [3.27, 6.75, 21.08], [0.65, 8.78, 20.91], [-3.23, 4.66, 20.59], [-1.82, 2.8, 19.77], [1.39, 6.74, 19.46], [1.94, 4.61, 30.96], [-4.2, 6.81, 30.69], [-1.88, 8.76, 30.69], [-0.54, 4.61, 30.11], [-1.82, 6.68, 29.22], [0.73, 2.55, 29.22], [1.95, 4.62, 28.37], [-1.82, 8.84, 27.85], [-4.26, 6.72, 27.85], [-0.55, 10.95, 27.12], [-1.86, 6.73, 26.51], [0.78, 2.5, 26.51], [1.95, 4.62, 25.84], [-4.28, 6.72, 25.1], [-1.79, 8.85, 25.1], [-0.54, 10.94, 24.34], [0.62, 2.5, 23.65], [-1.7, 6.73, 23.65], [1.96, 4.61, 23.07], [-4.36, 6.71, 22.4], [-1.74, 8.79, 22.32], [-0.57, 4.63, 21.61], [-1.8, 6.74, 20.69], [0.66, 2.44, 20.9], [1.94, 4.6, 20.47], [-1.68, 9.06, 19.59], [-4.67, 6.55, 19.56]], "largest_force_eV_per_A": 0.056}, "run_times": ["structure search with the learned potential PET-MAD and D3 (99 atoms): 176 s on 16 vCPUs (AMD EPYC).", "r²SCAN+rVV10 relaxation of a slab in our DFT code, 5 runs (45 to 99 atoms): 33 to 142 s each on 16 vCPUs (AMD EPYC, Intel Xeon).", "r²SCAN+rVV10 single point of a slab in our DFT code, 5 runs (45 to 99 atoms): 28 to 153 s each on 16 vCPUs (AMD EPYC)."]}